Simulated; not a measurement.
{"formula": "Fr3Mn2I8", "space_group": "R-3m", "property": "lattice thermal conductivity", "of": {"temperature_K": 300}, "method": {"name": "the phonons' Boltzmann equation by relaxation times, with three-phonon and isotope scattering but none by electrons or spins, and wave-like tunnelling between branches, on forces from r²SCAN+U+rVV10", "program": "The DFT code and phono3py 4.13, with our own scripts for the force constants", "known_error": "In our tests near 300 K, some in PBEsol, crystals that were too anharmonic for this method or had imaginary modes came out at 0.3 to 4 times the measured value."}, "notes": ["The crystal is taken as perfectly ordered, and any mixing of its elements on one kind of site, as in a solid solution, would usually lower the conductivity, and greatly if their masses differ widely.", "An element's sites are numbered in the order in which the structure lists them.", "The supercells' electrons are smeared by 0.2 eV, which weakens any anomaly that comes from the Fermi surface.", "Fr is taken as one isotope, and the defects that radioactive decay leaves in a real crystal, which lower its conductivity, are left out.", "Wavevectors q are in the reciprocal axes of the conventional cell.", "The vibrations are calculated without spin–orbit coupling, which can shift them with such heavy atoms.", "The remaining notes are on the crystal's structure and ground state.", "Nearly all the compounds of Fr from which the hull is built are copies of like elements' compounds, so a missing competing phase is likelier than usual.", "r²SCAN+U+rVV10 can choose the wrong magnetic order, or give one to a crystal that really has none."], "caution": "Some of these results are doubtful; see the notes after them.", "structure": {"cell": {"a": 8.065, "c": 32.616}, "sites": [["Fr", "3a", 0, 0, 0], ["Fr", "6c", 0, 0, 0.2067], ["Mn", "6c", 0, 0, 0.4035], ["I", "6c", 0, 0, 0.3222], ["I", "18h", 0.1597, 0.8403, 0.1045]], "relaxed_in": "r²SCAN+U+rVV10 (U = 1.7 eV on Mn)", "starting_structure": "a guess, made by putting other elements into another crystal's structure, with its cell estimated from like compounds, by learned potentials and a fit to DFT's volumes"}, "values": {"conductivity_W_per_m_K": null}, "ground_state": {"method": "r²SCAN+U+rVV10", "program": "dft", "energy_above_hull_meV_per_atom": 78, "magnetic_order": "ferromagnetic", "kind_of_order_is_decided_in_this_method": false}, "notes_on_the_results": {"notes": ["The conductivity isn't settled, since the fitted force constants give imaginary phonons, among them one of 13i cm⁻¹ at q = (0, 0, 3/2) (in the Brillouin zone of R-3m), moving the atoms mostly perpendicular to c, with 65% of its kinetic energy on I (49% on I1 and 16% on I2) and 35% on Fr (32% on Fr1), so the crystal may be unstable at 0 K in this method, though the error from the fit or the k-points can be as large in a soft mode.", "With the imaginary modes simply left out, phono3py gives 0.14 W/(m K) at 300 K, as a mean over directions. That is by relaxation times and tunnelling, and without four-phonon scattering. It may be far off, and counts as no value. In our test in DFT, five real crystals with modes of up to 110i cm⁻¹ came out at 0.3 to 1.9 times their measured conductivities.", "The forces are those of the ferromagnetic state that was calculated, at 0 K. Heat that the spins carry is left out, and so is their scattering of phonons. That scattering would lower the lattice's part, above all where the spins are disordered. In r²SCAN+U+rVV10 the crystal has no gap, or one of under 0.1 eV. Heat that electrons carry, which is most of a good metal's, is left out, and so is their scattering of phonons. In our test, InAs, InSb and black phosphorus, whose calculated gaps are under 0.1 eV, came within 13% of their measured conductivities. Cu, TiC and θ-TaN came within 15% of the lattice's part in published calculations that have that scattering, but W was 4 times as high. Al was about 2 to 3.5 times as high as published even without it. TiN, HfN, TaC and NbC, which were checked for their high values, were 4 to 9 times as high as published lattice parts.", "Its harmonic spectrum, by frozen waves, leaves it unsettled whether any mode is imaginary. The lowest came out at 13i cm⁻¹ at q = (0, 0, 3/2).", "The remaining notes are on the crystal's structure and ground state.", "The magnetic order is undecided, since the lowest states are too close to rank with confidence.", "The Mn ions lie on a symmetry axis and, by a rough count from the net moment, may have their d level partly filled. Uniform strains that split it led to no clearly lower state, but no run started from a Jahn–Teller distortion that alternates from ion to ion. So r²SCAN+U+rVV10 could have missed a gap that needs such a distortion, or an order of the orbitals or charges.", "The crystal comes out as a metal with its U, which suits insulators: a U favours moments, and an order of charges or orbitals that would open a gap can be missed.", "Spin–orbit coupling takes the ground state's density of states at the Fermi level from 0.54 to 0.41 per eV per atom."]}, "run_times": {"this_property": ["Drawing of randomly displaced supercells: 1 s on 4 vCPUs (AMD EPYC).", "r²SCAN+U+rVV10 single point, 68 runs (spin-polarised): from 6.6 min (52 atoms, 2×2×2 k-mesh) to 87 min (65 atoms, 12 k-points) on 32 vCPUs (Intel Xeon), summing to 22 h.", "r²SCAN+U+rVV10 single point, 24 runs (spin-polarised): from 6.9 min (39 atoms, 12 k-points) to 27 min (52 atoms, 6 k-points) on 16 vCPUs, summing to 6.1 h.", "phono3py, harmonic phonons, after a fit of force constants to given forces (13 atoms, 729 q-points): 33 s on 16 vCPUs (AMD EPYC).", "phono3py, phonon Boltzmann transport by relaxation times with three-phonon scattering, after a fit of force constants to given forces (13 atoms, 729 q-points): 2.6 min on 16 vCPUs (AMD EPYC).", "Together these used 792 vCPU-hours."]}}